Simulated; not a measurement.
{"formula": "La4Sb3N2", "space_group": "C2/m", "property": "optical response and colour of a metal", "method": {"name": "r²SCAN+rVV10", "program": "dft", "known_error": "In our tests on 21 metals, its reflectance near 633 nm missed the measured one by 4 percentage points in the median, but by 19 to 28 in copper, TiN and AuAl₂, and in an earlier test by 38 in VN."}, "notes": ["The spectrum is that of independent particles, without local fields or spin–orbit coupling. The free electrons' damping isn't calculated, but taken as 0.1 eV. The transitions between bands are smeared by 0.1 eV, and their lifetimes, which would smooth peaks and dips, are left out.", "A reflectance is a flat surface's at normal incidence, and the colour is that of its mirror reflection in daylight. They and ε are means over polarisations. The film is free-standing and has that mean ε, and the sunlight is AM1.5G. The sphere is far smaller than the wavelength, and a value for a range is a mean over photon energy.", "r²SCAN+rVV10 misplaces the f levels of La, so the transitions from or to them are unreliable.", "The lowest plasmon is taken as the first energy at which ε₁ rises through zero with an ε₂ under 2, or under 5 if that zero is sharp. The strongest peak of energy loss can lie far higher. Over 8 eV ε₁ often grazes zero, so the plasmon can be many eV wide, and another zero could have counted. Its energy hasn't been tested against measurement."], "values": {"unscreened_plasma_energy_of_free_electrons_eV": 1.89, "least_unscreened_plasma_energy_over_polarisations_eV": 1.14, "polarisation_of_plasmon_and_onset": "in the direction in which the crystal conducts best", "lowest_plasmon_eV": 12.01, "interband_onset_eV": null, "reflectance_percent": {"450 nm": 32, "550 nm": 31, "633 nm": 29, "650 nm": 29}, "permittivity_at_633_nm": {"ε1": 8.4, "ε2": 5.8}, "interband_ε2": {"0.5 eV": 12, "0.75 eV": 8.4, "1 eV": 6.5, "1.25 eV": 5.4, "1.5 eV": 5.3, "2 eV": 5.8, "3 eV": 8.0, "5 eV": 8.1}, "colour_CIELAB": {"L*": 62, "a*": 0, "b*": -2, "C*": 2}, "sunlight_absorbed_by_an_opaque_piece_percent": 68, "daylight_through_a_10_nm_film_percent": 49, "width_of_hyperbolic_range_eV": 0.18, "absorption_of_a_small_sphere_in_water_um2_per_um3": {"400 to 700 nm": 10, "700 to 1350 nm": 6.4}, "mean_interband_ε2_from_800_to_2500_nm": 7.2}, "structure": {"cell": {"a": 14.603, "b": 4.323, "c": 10.299, "beta": 125.38}, "sites": [["La", "4i", 0.1221, 0, 0.3941], ["La", "4i", 0.305, 0, 0.8471], ["Sb", "2a", 0, 0, 0], ["Sb", "4i", 0.4136, 0, 0.3384], ["N", "4i", 0.3039, 0, 0.638]], "relaxed_in": "r²SCAN+rVV10", "starting_structure": "a calculated one from the Alexandria database"}, "ground_state": {"method": "r²SCAN+rVV10", "program": "dft", "energy_above_hull_meV_per_atom": 88, "magnetic_order": "none"}, "notes_on_the_results": {"notes": ["The free electrons' plasma energy is 1.89 eV (2.7 along b, 1.5 nearly perpendicular to the bc plane and 1.1 at 10° from c). The plasmon is given for light polarised in the direction in which the crystal conducts best. That polarisation's ε₁ first rises through zero at 1.03 eV, but with an ε₂ of 8.3 that is too damped to count as a plasmon. The lowest zero that is sharp, or has little loss, is the plasmon at 12.01 eV.", "Up to 8 eV, the mean ε₂ of the transitions between bands has a local peak of 12 at 3.8 eV. For light polarised in the direction in which the crystal conducts best, the ε₂ of the transitions between bands is already over 1 at 0.3 eV, the lowest energy that is looked at, so no onset is given. A clear window, in which it stays under 1 just above the plasmon, is looked for only where the plasmon lies under 5 eV.", "At 633 nm, by axis, ε is 4.9 + 4.5i along b, 9.8 + 7.6i perpendicular to the ab plane and 11 + 5.2i along a. Depending on the polarisation, the reflectance runs from 23 to 34%, a contrast of 12 points by the unrounded values.", "The absorption of a small sphere of it in water has no strong, clear peak between 0.5 and 5 eV, but rises to 51 μm² per μm³ by 5 eV. The sphere's plasmon needs ε₁ near −3.5 and a small ε₂.", "From 0.36 eV to 0.54 eV the crystal is hyperbolic: ε₁ is negative for one polarisation and positive for another, and in both larger in size than ε₂. The loss matters least at 0.48 eV, where ε is −27 + 15i along b and 8.1 + 4.9i at 27° from c. Its lower end is set by the positive ε₁, and just beyond it ε is 14 + 14i at 58° from c. Its upper end is set by the positive ε₁, and just beyond it ε is 8.6 + 9.5i at 11° from a."]}, "run_times": {"this_property": ["r²SCAN+rVV10 single point with independent-particle optics (9 atoms, 240 k-points, 170 bands, k·p interpolation between the k-points): 58 s on 16 vCPUs (AMD EPYC)."]}}